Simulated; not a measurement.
{"formula": "YNi3AuB", "space_group": "P6/mmm", "property": "plasma frequency and Fermi velocity", "method": {"name": "r²SCAN", "program": "The DFT code and BoltzTraP2 26.3.1", "known_error": "In our tests on 28 metals, its plasma frequencies missed the measured ones by 13% in the median and were mostly too high, most of all in the magnets Fe and FeSn, at 1.7 and 2.6 times the measured."}, "notes": ["BoltzTraP2 interpolated the bands from 700 irreducible k-points. The sums over the Fermi surface are at 300 K, without spin–orbit coupling. The plasma frequency is Drude's, unscreened. All electrons are taken to have one mean free path λ, which isn't calculated. Correlations that make electrons heavier are left out."], "values": {"plasma_frequency_eV": 4.15, "rms_fermi_velocity_1e5_m_per_s": 4.61, "resistivity_times_mean_free_path_1e-16_ohm_m2": 14.1, "lowest_plasma_frequency_eV": 3.75, "highest_plasma_frequency_eV": 4.84, "resistivity_times_mean_free_path_along_best_axis_1e-16_ohm_m2": 11.9, "resistivity_times_mean_free_path_along_worst_axis_1e-16_ohm_m2": 15.5}, "structure": {"cell": {"a": 5.115, "c": 7.138}, "sites": [["Y", "1a", 0, 0, 0], ["Y", "1b", 0, 0, 0.5], ["Ni", "6i", 0.5, 0, 0.3103], ["Au", "2c", "1/3", "2/3", 0], ["B", "2d", "1/3", "2/3", 0.5]], "relaxed_in": "r²SCAN", "starting_structure": "a calculated one, made by putting other elements into a structure from the Materials Project or the Crystallography Open Database and relaxing it with the learned potential PET-OMat"}, "ground_state": {"method": "r²SCAN", "program": "dft", "energy_above_hull_meV_per_atom": 0, "magnetic_order": "none"}, "notes_on_the_results": {"notes": ["The plasma frequency is 3.75 eV in the ab plane and 4.84 along c, with a root mean square of 4.15. On their own k-mesh, these sums have 0.42 states per eV and atom at the Fermi level.", "The resistivity times λ is 15.5 × 10⁻¹⁶ Ω m² in the ab plane and 11.9 along c, with a harmonic mean of 14.1."]}, "run_times": {"this_property": ["r²SCAN single point with band energies (12 atoms, 384 k-points, bands at 48 k-points): 13 s on 4 vCPUs (AMD EPYC).", "r²SCAN single point with band energies, 6 runs (12 atoms, 384 k-points): from 10 s (bands at 105 k-points) to 19 s (bands at 320 k-points) on 16 vCPUs (AMD EPYC), summing to 92 s.", "BoltzTraP2, band interpolation and Boltzmann transport, 4 runs (12 atoms, 10 bands): from 6 s (48 irreducible k-points) to 12 s (700 irreducible k-points) on 4 vCPUs (AMD EPYC), summing to 33 s.", "Together these used 28 vCPU-minutes."]}}